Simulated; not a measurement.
{"material": "Sb(0001) on LaInO₃(100) (orthorhombic perovskite structure)", "family": "metal films on oxides and halides", "design": {"metal": "Sb(0001)", "substrate": "LaInO3(100)"}, "interface": "Sb(0001) on LaInO₃(100) (orthorhombic perovskite structure)", "metal_structure": "α-arsenic", "model": "A clean film on a clean face, at 0 K. It is strained to a common cell with at least six of its atoms to a layer, and never to a smaller one or a multiple of that, even where the two lattices match, so it usually meets the face at many different sites. The work of adhesion is the work to part them, or twice the metal's surface energy if that is less. The contact angle follows from it by the Young–Dupré equation.", "method": "r²SCAN+rVV10 with PAW at 450 eV, in the DFT code. The learned potential PET-MAD searched for the face's reconstruction and the film's placing, and DFT relaxed the lowest that it found, with the ceramic's lower half held and the film's outer layers rigid. There is no dipole correction. Each material's crystal and surface energy, and an insulator's band edges, were calculated once beforehand, and aren't among this design's timed runs.", "check_against_measurements": {"summary": "The work of adhesion was compared with published wetting, mostly read at second hand (Harding 1970, Ogino 1973, Li 1992, Gladkikh 2015, and others). Nearly all is of liquid drops, whose works were divided by 0.78, the median ratio of the liquids' measured tensions to the calculated surface energies. On 46 pairs, changes were 0.73 J/m² off, against 0.84 for predicting none, but changes of substrate alone were no better than predicting none, and Fe, Co and Ni on silica came out about 1 J/m² too low. So the least change is supported only for a change of metal. A single contact angle, fitted to all pairs, does better, at 0.60. Pairs that reacted in the laboratory were left out, though some are allowed here, such as Ti on MgO. The angle was not scored, and the height and the barrier are unchecked. Three pairs that were found later, on Y₂O₃ and BaTiO₃, were missed by 0.4 to 0.6 J/m², and leave those figures nearly as they are. Only 16 of the listed crystals were compared, so the rest are unchecked, as are films of Sb, Bi and compounds.", "properties": {"work of adhesion": {"bar": "missed, with an error in a change of 0.73 J/m² where at most 0.45 was allowed, and 73% of signs right where 80% were needed", "least_change_taken_as_resolved": "0.8 J/m²"}}, "failed": {"a work of adhesion's change between two substrates": "an error in a change of 0.68 J/m², against a bar of 0.45 and 0.60 for predicting no change"}}, "known_limit": "The work to part is the strained film's, while the metal's surface energy is the unstrained one. The contact angle, the cap on the work of adhesion and any interface energy therefore mix the two, and may be biased where the strain changes the film's area by over 5%, as it does in this cell. The size of that bias wasn't calculated.", "warnings": ["To fit the cell, the film is strained by over 7% in one direction, far more than a thick film would hold. The work to part is that strained film's, while the metal's surface energy, which sets the contact angle and caps the work of adhesion, is the unstrained one."], "work_of_adhesion_J_per_m2": 0.57, "work_to_part_J_per_m2": 0.57, "work_to_part_before_sides_relax_J_per_m2": 0.9, "work_to_part_by_PET_MAD_J_per_m2": 0.33, "given_back_as_sides_relax_J_per_m2": {"film": 0.1, "ceramic": 0.24}, "contact_angle_degrees": 28, "metal_surface_energy_J_per_m2": 0.3, "ceramic_surface_energy_mean_of_both_faces_J_per_m2": 1.37, "first_layer_above_highest_ceramic_atom_angstrom": 1.84, "first_layer_to_nearest_ceramic_atom": {"Sb–O": {"least_angstrom": 2.04, "mean_angstrom": 2.71, "film_atoms": 8, "film_atoms_near_the_least": 3, "near_means_within_angstrom": 0.35}, "Sb–La": {"least_angstrom": 3.48, "mean_angstrom": 3.83, "film_atoms": 8, "film_atoms_near_the_least": 4, "near_means_within_angstrom": 0.35}, "Sb–In": {"least_angstrom": 3.03, "mean_angstrom": 3.38, "film_atoms": 8, "film_atoms_near_the_least": 5, "near_means_within_angstrom": 0.35}}, "in_the_top_angstrom_of_a_cell_of_the_bare_face": "3 O, 1 La and 2 In", "area_angstrom2": 141.0, "film_principal_strains": [0.0965, -0.0091], "angle_as_laid_between_film_shortest_in_plane_bond_and_face_shortest_repeat_degrees": 0.0, "k_mesh": [3, 2, 1], "electron_barrier_with_HSE06_edges_eV": 1.4, "ceramic_HSE06_gap_on_its_mesh_eV": 4.39, "barrier_range_over_the_middle_atoms_eV": 0.3, "barrier_definition": "The bulk's HSE06 conduction edge, lined up on the electrostatic potential at the slab's middle atoms, less the slab's r²SCAN+rVV10 Fermi level. The range is the span of those atoms' line-ups. That span is between single sites of a thin, relaxed slab, and isn't the mean's error. In 173 test designs the innermost atoms alone moved the mean by at most about 0.25 eV.", "bulk_HSE06_and_r2SCAN_edges_seconds_on_16_CPUs": 162, "crystals": ["LaInO₃ is indexed in Pnma, with a = 5.934 Å, b = 8.219 Å, c = 5.718 Å, as DFT relaxed it. It started from the Crystallography Open Database's entry 2013696, which PET-MAD relaxed first.", "Sb is indexed in R-3m, with a = 4.328 Å, c = 11.344 Å, as DFT relaxed it. It started from the Crystallography Open Database's entry 9009655, which PET-MAD relaxed first."], "structure_relaxed_by_PET_MAD": {"cell_angstrom": [[-8.219, 0.0, 0.0], [0.0, -17.153, 0.0], [0.0, 0.0, 32.732]], "elements": ["O", "O", "O", "O", "O", "O", "La", "La", "La", "O", "O", "O", "In", "In", "In", "In", "In", "In", "O", "O", "O", "La", "La", "La", "O", "O", "O", "O", "O", "O", "O", "O", "O", "O", "O", "O", "La", "La", "La", "O", "O", "O", "In", "In", "In", "In", "In", "In", "O", "O", "O", "La", "La", "La", "O", "O", "O", "O", "O", "O", "O", "O", "O", "O", "O", "O", "La", "La", "La", "O", "O", "O", "In", "In", "In", "In", "In", "In", "O", "O", "O", "La", "La", "La", "O", "O", "O", "O", "O", "O", "O", "O", "O", "O", "O", "O", "La", "La", "La", "O", "O", "O", "In", "In", "In", "In", "In", "In", "O", "O", "O", "La", "La", "La", "O", "O", "O", "O", "O", "O", "Sb", "Sb", "Sb", "Sb", "Sb", "Sb", "Sb", "Sb", "Sb", "Sb", "Sb", "Sb", "Sb", "Sb", "Sb", "Sb", "Sb", "Sb", "Sb", "Sb", "Sb", "Sb", "Sb", "Sb", "Sb", "Sb", "Sb", "Sb", "Sb", "Sb", "Sb", "Sb", "Sb", "Sb", "Sb", "Sb", "Sb", "Sb", "Sb", "Sb", "Sb", "Sb", "Sb", "Sb", "Sb", "Sb", "Sb", "Sb"], "positions_angstrom": [[-4.254, -9.486, 5.5], [-4.254, -3.768, 5.5], [-4.254, -15.204, 5.5], [-8.079, -9.486, 5.5], [-8.079, -3.768, 5.5], [-8.079, -15.204, 5.5], [-2.056, -8.707, 6.146], [-2.056, -2.99, 6.146], [-2.056, -14.425, 6.146], [-6.166, -6.365, 6.036], [-6.166, -0.647, 6.036], [-6.166, -12.083, 6.036], [-8.105, -11.347, 6.436], [-8.105, -5.63, 6.436], [-8.105, -17.065, 6.436], [-4.227, -11.347, 6.436], [-4.227, -5.63, 6.436], [-4.227, -17.065, 6.436], [-2.057, -11.037, 6.503], [-2.057, -5.319, 6.503], [-2.057, -16.755, 6.503], [-6.167, -8.635, 6.546], [-6.167, -2.917, 6.546], [-6.167, -14.353, 6.546], [-3.632, -7.406, 7.494], [-3.632, -1.688, 7.494], [-3.632, -13.123, 7.494], [-0.48, -7.405, 7.493], [-0.48, -1.688, 7.493], [-0.48, -13.123, 7.493], [-4.57, -10.374, 8.282], [-4.57, -4.656, 8.282], [-4.57, -16.091, 8.282], [-7.757, -10.372, 8.28], [-7.757, -4.654, 8.28], [-7.757, -16.09, 8.28], [-2.056, -5.841, 8.975], [-2.056, -0.124, 8.975], [-2.056, -11.559, 8.975], [-6.165, -7.902, 9.017], [-6.165, -2.184, 9.017], [-6.165, -13.619, 9.017], [-8.184, -8.552, 9.302], [-8.184, -2.834, 9.302], [-8.184, -14.27, 9.302], [-4.146, -8.552, 9.303], [-4.146, -2.834, 9.303], [-4.146, -14.27, 9.303], [-2.055, -9.176, 9.425], [-2.055, -3.458, 9.425], [-2.055, -14.893, 9.425], [-6.165, -11.344, 9.75], [-6.165, -5.626, 9.75], [-6.165, -17.061, 9.75], [-3.622, -6.837, 10.513], [-3.622, -1.119, 10.513], [-3.622, -12.554, 10.513], [-0.487, -6.837, 10.513], [-0.487, -1.119, 10.513], [-0.487, -12.554, 10.513], [-4.567, -9.679, 11.148], [-4.593, -3.941, 11.177], [-4.572, -15.394, 11.176], [-7.736, -9.662, 11.169], [-7.775, -3.952, 11.177], [-7.745, -15.387, 11.171], [-2.067, -8.482, 11.887], [-2.051, -2.747, 11.908], [-2.047, -14.203, 11.917], [-6.179, -6.32, 12.167], [-6.154, -0.626, 12.174], [-6.164, -12.066, 12.141], [-0.002, -11.423, 12.326], [-0.032, -5.696, 12.342], [-0.012, -17.149, 12.325], [-4.091, -11.44, 12.308], [-4.096, -5.698, 12.321], [-4.096, -17.133, 12.351], [-2.051, -10.783, 12.565], [-2.069, -5.04, 12.625], [-2.048, -16.505, 12.616], [-6.114, -8.685, 12.662], [-6.212, -2.976, 12.698], [-6.15, -14.405, 12.702], [-3.68, -7.525, 13.374], [-3.569, -1.708, 13.518], [-3.672, -13.249, 13.394], [-0.545, -7.439, 13.459], [-0.409, -1.84, 13.385], [-0.503, -13.176, 13.49], [-4.601, -10.261, 14.104], [-4.611, -4.593, 14.174], [-4.62, -16.02, 14.233], [-7.677, -10.331, 14.164], [-7.746, -4.627, 14.258], [-7.731, -15.984, 14.14], [-2.083, -5.767, 15.01], [-2.039, -0.032, 15.002], [-2.056, -11.508, 14.937], [-6.199, -8.079, 15.106], [-6.13, -2.332, 15.1], [-6.195, -13.733, 15.126], [-0.073, -8.561, 15.179], [-0.097, -2.821, 15.31], [-0.075, -14.241, 15.317], [-3.987, -8.557, 15.256], [-4.049, -2.821, 15.271], [-4.041, -14.208, 15.302], [-1.999, -9.255, 15.493], [-2.103, -3.496, 15.553], [-2.058, -14.91, 15.495], [-6.041, -11.439, 15.626], [-6.08, -5.807, 15.61], [-6.282, -0.043, 15.595], [-3.875, -6.684, 16.127], [-3.967, -0.962, 16.437], [-3.886, -12.213, 16.085], [-0.253, -6.764, 16.388], [-0.215, -0.865, 16.079], [-0.239, -12.334, 16.358], [-8.253, -11.597, 18.315], [-12.501, -9.431, 18.261], [-8.086, -15.766, 18.291], [-12.256, -13.892, 18.373], [-8.017, -20.29, 18.364], [-12.137, -18.091, 18.505], [-8.246, -24.452, 18.389], [-12.35, -22.159, 18.322], [-13.523, -11.694, 19.754], [-9.914, -9.455, 19.592], [-13.73, -15.904, 19.788], [-9.529, -13.752, 19.792], [-13.698, -20.196, 19.887], [-9.25, -18.033, 19.725], [-13.507, -24.363, 19.807], [-9.556, -22.273, 19.778], [-11.16, -11.59, 21.941], [-7.05, -9.446, 21.941], [-11.16, -15.878, 21.941], [-7.05, -13.734, 21.941], [-11.16, -20.167, 21.941], [-7.05, -18.022, 21.941], [-11.16, -24.455, 21.941], [-7.05, -22.311, 21.941], [-8.42, -11.59, 23.451], [-12.529, -9.446, 23.451], [-8.42, -15.878, 23.451], [-12.529, -13.734, 23.451], [-8.42, -20.167, 23.451], [-12.529, -18.022, 23.451], [-8.42, -24.455, 23.451], [-12.529, -22.311, 23.451], [-13.899, -11.59, 25.722], [-9.79, -9.446, 25.722], [-13.899, -15.878, 25.722], [-9.79, -13.734, 25.722], [-13.899, -20.167, 25.722], [-9.79, -18.022, 25.722], [-13.899, -24.455, 25.722], [-9.79, -22.311, 25.722], [-11.16, -11.59, 27.232], [-7.05, -9.446, 27.232], [-11.16, -15.878, 27.232], [-7.05, -13.734, 27.232], [-11.16, -20.167, 27.232], [-7.05, -18.022, 27.232], [-11.16, -24.455, 27.232], [-7.05, -22.311, 27.232]]}, "structure_relaxed_by_DFT": {"cell_angstrom": [[-8.219, 0.0, 0.0], [0.0, -17.153, 0.0], [0.0, 0.0, 32.732]], "elements": ["O", "O", "O", "O", "O", "O", "La", "La", "La", "O", "O", "O", "In", "In", "In", "In", "In", "In", "O", "O", "O", "La", "La", "La", "O", "O", "O", "O", "O", "O", "O", "O", "O", "O", "O", "O", "La", "La", "La", "O", "O", "O", "In", "In", "In", "In", "In", "In", "O", "O", "O", "La", "La", "La", "O", "O", "O", "O", "O", "O", "O", "O", "O", "O", "O", "O", "La", "La", "La", "O", "O", "O", "In", "In", "In", "In", "In", "In", "O", "O", "O", "La", "La", "La", "O", "O", "O", "O", "O", "O", "O", "O", "O", "O", "O", "O", "La", "La", "La", "O", "O", "O", "In", "In", "In", "In", "In", "In", "O", "O", "O", "La", "La", "La", "O", "O", "O", "O", "O", "O", "Sb", "Sb", "Sb", "Sb", "Sb", "Sb", "Sb", "Sb", "Sb", "Sb", "Sb", "Sb", "Sb", "Sb", "Sb", "Sb", "Sb", "Sb", "Sb", "Sb", "Sb", "Sb", "Sb", "Sb", "Sb", "Sb", "Sb", "Sb", "Sb", "Sb", "Sb", "Sb", "Sb", "Sb", "Sb", "Sb", "Sb", "Sb", "Sb", "Sb", "Sb", "Sb", "Sb", "Sb", "Sb", "Sb", "Sb", "Sb"], "positions_angstrom": [[-4.254, -9.486, 5.5], [-4.254, -3.768, 5.5], [-4.254, -15.204, 5.5], [-8.079, -9.486, 5.5], [-8.079, -3.768, 5.5], [-8.079, -15.204, 5.5], [-2.056, -8.707, 6.146], [-2.056, -2.99, 6.146], [-2.056, -14.425, 6.146], [-6.166, -6.365, 6.036], [-6.166, -0.647, 6.036], [-6.166, -12.083, 6.036], [-8.105, -11.347, 6.436], [-8.105, -5.63, 6.436], [-8.105, -17.065, 6.436], [-4.227, -11.347, 6.436], [-4.227, -5.63, 6.436], [-4.227, -17.065, 6.436], [-2.057, -11.037, 6.503], [-2.057, -5.319, 6.503], [-2.057, -16.755, 6.503], [-6.167, -8.635, 6.546], [-6.167, -2.917, 6.546], [-6.167, -14.353, 6.546], [-3.632, -7.406, 7.494], [-3.632, -1.688, 7.494], [-3.632, -13.123, 7.494], [-0.48, -7.405, 7.493], [-0.48, -1.688, 7.493], [-0.48, -13.123, 7.493], [-4.57, -10.374, 8.282], [-4.57, -4.656, 8.282], [-4.57, -16.091, 8.282], [-7.757, -10.372, 8.28], [-7.757, -4.654, 8.28], [-7.757, -16.09, 8.28], [-2.056, -5.841, 8.975], [-2.056, -0.124, 8.975], [-2.056, -11.559, 8.975], [-6.165, -7.902, 9.017], [-6.165, -2.184, 9.017], [-6.165, -13.619, 9.017], [-8.184, -8.552, 9.302], [-8.184, -2.834, 9.302], [-8.184, -14.27, 9.302], [-4.146, -8.552, 9.303], [-4.146, -2.834, 9.303], [-4.146, -14.27, 9.303], [-2.055, -9.176, 9.425], [-2.055, -3.458, 9.425], [-2.055, -14.893, 9.425], [-6.165, -11.344, 9.75], [-6.165, -5.626, 9.75], [-6.165, -17.061, 9.75], [-3.622, -6.837, 10.513], [-3.622, -1.119, 10.513], [-3.622, -12.554, 10.513], [-0.487, -6.837, 10.513], [-0.487, -1.119, 10.513], [-0.487, -12.554, 10.513], [-4.566, -9.682, 11.128], [-4.584, -3.942, 11.152], [-4.573, -15.398, 11.155], [-7.733, -9.669, 11.145], [-7.756, -3.96, 11.145], [-7.745, -15.392, 11.145], [-2.058, -8.478, 11.922], [-2.056, -2.745, 11.934], [-2.047, -14.199, 11.937], [-6.168, -6.315, 12.157], [-6.154, -0.612, 12.162], [-6.158, -12.054, 12.138], [-0.004, -11.421, 12.318], [-0.02, -5.694, 12.324], [-0.016, -17.143, 12.309], [-4.082, -11.431, 12.299], [-4.084, -5.697, 12.304], [-4.094, -17.132, 12.344], [-2.046, -10.776, 12.536], [-2.054, -5.038, 12.572], [-2.051, -16.503, 12.58], [-6.116, -8.678, 12.643], [-6.198, -2.966, 12.672], [-6.152, -14.396, 12.676], [-3.648, -7.488, 13.398], [-3.58, -1.698, 13.531], [-3.658, -13.222, 13.401], [-0.507, -7.433, 13.457], [-0.422, -1.808, 13.386], [-0.506, -13.163, 13.481], [-4.576, -10.241, 14.069], [-4.606, -4.56, 14.1], [-4.616, -16.004, 14.181], [-7.665, -10.293, 14.101], [-7.723, -4.578, 14.167], [-7.728, -15.965, 14.084], [-2.067, -5.773, 14.961], [-2.037, -0.057, 14.97], [-2.063, -11.491, 14.921], [-6.168, -8.07, 15.068], [-6.123, -2.34, 15.079], [-6.19, -13.746, 15.081], [-0.045, -8.553, 15.204], [-0.08, -2.81, 15.309], [-0.079, -14.253, 15.312], [-3.992, -8.543, 15.296], [-4.048, -2.842, 15.292], [-4.035, -14.212, 15.304], [-1.99, -9.226, 15.435], [-2.082, -3.494, 15.483], [-2.059, -14.948, 15.461], [-6.048, -11.445, 15.501], [-6.093, -5.777, 15.484], [-6.272, -0.03, 15.492], [-3.859, -6.626, 16.116], [-3.976, -0.958, 16.434], [-3.877, -12.197, 16.082], [-0.195, -6.646, 16.321], [-0.204, -0.836, 16.055], [-0.214, -12.344, 16.302], [-8.319, -11.401, 18.179], [-12.523, -9.422, 18.242], [-8.071, -15.706, 18.255], [-12.312, -13.85, 18.309], [-7.918, -20.334, 18.289], [-12.137, -17.935, 18.468], [-8.253, -24.622, 18.248], [-12.256, -22.114, 18.168], [-13.717, -11.702, 19.631], [-10.07, -9.447, 19.724], [-13.806, -15.788, 19.796], [-9.503, -13.62, 19.674], [-13.566, -20.15, 19.788], [-9.166, -18.067, 19.587], [-13.638, -24.23, 19.574], [-9.419, -22.366, 19.654], [-11.195, -11.58, 21.839], [-7.085, -9.436, 21.839], [-11.195, -15.868, 21.839], [-7.085, -13.724, 21.839], [-11.195, -20.156, 21.839], [-7.085, -18.012, 21.839], [-11.195, -24.444, 21.839], [-7.085, -22.3, 21.839], [-8.455, -11.58, 23.35], [-12.565, -9.436, 23.35], [-8.455, -15.868, 23.35], [-12.565, -13.724, 23.35], [-8.455, -20.156, 23.35], [-12.565, -18.012, 23.35], [-8.455, -24.444, 23.35], [-12.565, -22.3, 23.35], [-13.934, -11.58, 25.621], [-9.825, -9.436, 25.621], [-13.934, -15.868, 25.621], [-9.825, -13.724, 25.621], [-13.934, -20.156, 25.621], [-9.825, -18.012, 25.621], [-13.934, -24.444, 25.621], [-9.825, -22.3, 25.621], [-11.195, -11.58, 27.131], [-7.085, -9.436, 27.131], [-11.195, -15.868, 27.131], [-7.085, -13.724, 27.131], [-11.195, -20.156, 27.131], [-7.085, -18.012, 27.131], [-11.195, -24.444, 27.131], [-7.085, -22.3, 27.131]]}, "notes_on_the_results": {"warnings": ["The ceramic's top, from which the height is taken, is at its highest O, and 0.28 Å above the bare face's. Of the atoms in its outer 1 Å, 3 of 9 O have risen by 0.15 to 0.29 Å, 2 of 6 In have risen by 0.10 Å and 3 of 9 O have sunk by 0.12 to 0.17 Å. The rest have kept their heights within 0.1 Å."]}, "run_times": ["search of a film's placings with PET-MAD (168 atoms): 127 s on 16 vCPUs (Intel Xeon).", "r²SCAN+rVV10 relaxation of a slab, 5 runs (48 to 168 atoms): 43 to 1,150 s each on 16 vCPUs (AMD EPYC, Intel Xeon).", "r²SCAN+rVV10 levels of a slab (168 atoms): 168 s on 16 vCPUs (AMD EPYC)."]}